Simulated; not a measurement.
{"material": "monolayer WS₂ on Sc(10-10)", "family": "contacts to monolayer semiconductors", "design": {"channel": "WS2", "contact": "Sc", "face": "(10-10)"}, "system": "monolayer WS₂ on Sc(10-10)", "channel": "WS₂", "contact": "Sc", "contact_structure": "hcp", "contact_face": "(10-10)", "method": "One unstrained sheet on a slab of the contact, relaxed in r²SCAN+rVV10 by our DFT code, with 0.1 eV of Gaussian smearing, from a structure that the learned potential PET-MAD had chosen and relaxed. The free sheet's HSE06 band edges, with spin–orbit shifts from r²SCAN in VASP, are placed by the electrostatic potential at the sheet's innermost atoms. The values are the cells' weighted mean.", "check_against_measurements": {"summary": "Against published spectra of 18 monolayers on clean conductors (such as those of Bruix et al.), hole barriers were 0.20 eV off (root mean square, and 0.64 at worst), and the change from one channel to another 0.13 eV off, while three monolayer transistors' electron barriers (Xing et al. and Liu et al.) were 0.16 to 0.63 eV under the calculated ones. The change from one contact to another is much less sure: in those spectra it was 0.23 eV off, no better than predicting no change (0.20), and in devices, mostly of thicker flakes that were calculated as one sheet, it was 0.34 eV off against 0.42, a gain that rests on one laboratory's series, with only 5 of 14 large calculated changes measured at half their size or more. One more measured contact gave no result, as its relaxation didn't settle. A later comparison, with one spectrum each of MoSSe, WSSe, PtTe₂, phosphorene, arsenene and PbI₂ (such as that of Sakano et al.), was worse: their hole barriers were 0.38 eV off (0.73 for phosphorene), and a change of channel 0.41 eV, against 0.73 for predicting none. Beyond those, only the dichalcogenides of Mo and W, PtSe₂, InSe and GaSe were compared. The other properties, the metallic compounds and most of the other contacts weren't.", "properties": {"electron barrier": {"bar": "missed, with an error of 0.23 eV in a change of contact in spectra, against 0.20 for predicting no change, though it met the bar in devices and, over all the spectra, for a change of channel", "least_change_taken_as_resolved": "0.45 eV"}, "hole barrier": {"bar": "missed, with an error of 0.23 eV in a change of contact in spectra, against 0.20 for predicting no change, though it met the bar in devices and, over all the spectra, for a change of channel", "least_change_taken_as_resolved": "0.45 eV"}}, "failed": {"a barrier's change between two contacts, against spectra": "an error in a change of 0.23 eV, against a bar of 0.40 and 0.20 for predicting no change, though it beat that against devices"}}, "limits": "This is an ideal, clean and static contact to an undoped sheet, unlike a metal that is evaporated straight onto one. The free sheet's edges are moved rigidly, which leaves out the contact's screening of the gap and the mixing of their states. Barriers read from transistors can be far lower. Only pure Fe, Co and Ni have spin, and no charge density wave is looked for, though a contact's free top layer can relax into one. The sheet can shift one thin slab's work function by up to about 0.3 eV.", "caution": "Some of these results are doubtful; see the notes after them.", "definitions": "The electron barrier is the sheet's conduction edge less the Fermi level, and the hole barrier the Fermi level less its valence edge. The spacing is between the two facing planes of atoms. The work of separation parts the two without letting either relax.", "free_sheet": {"structure": "2H", "lattice_A": [3.17, 3.17], "ionisation_energy_eV": 5.89, "electron_affinity_eV": 3.823}, "values": {"electron_barrier_eV": 0.699, "hole_barrier_eV": 1.368, "work_function_of_slab_underside_eV": 3.704, "vacuum_level_change_on_adding_sheet_eV": 0.847, "rigid_work_of_separation_J_per_m2": 1.798, "spacing_between_outer_planes_A": 1.883}, "cells": [{"contact_thickness": "6 planes", "contact_strains": [0.0191, -0.0051], "area_A2": 87.0, "weight": 0.5, "values": {"electron_barrier_eV": 0.698, "hole_barrier_eV": 1.368, "work_function_of_slab_underside_eV": 3.716, "vacuum_level_change_on_adding_sheet_eV": 0.834, "rigid_work_of_separation_J_per_m2": 1.798, "spacing_between_outer_planes_A": 1.882}, "largest_force_eV_per_A": 0.024, "structure_from_learned_potential": {"cell_A": [[-1.585, 8.235, 0.0], [-9.509, -5.49, 0.0], [0.0, 0.0, 25.581]], "symbols": ["W", "S", "S", "W", "S", "S", "W", "S", "S", "W", "S", "S", "W", "S", "S", "W", "S", "S", "W", "S", "S", "W", "S", "S", "W", "S", "S", "W", "S", "S", "Sc", "Sc", "Sc", "Sc", "Sc", "Sc", "Sc", "Sc", "Sc", "Sc", "Sc", "Sc", "Sc", "Sc", "Sc", "Sc", "Sc", "Sc", "Sc", "Sc", "Sc", "Sc", "Sc", "Sc", "Sc", "Sc", "Sc", "Sc", "Sc", "Sc"], "positions_A": [[-17.625, -1.04, 17.023], [-17.587, 0.842, 18.548], [-17.74, 0.779, 15.517], [-19.261, 1.734, 17.058], [-19.196, 3.616, 18.575], [-19.188, 3.576, 15.551], [-14.497, -0.975, 16.857], [-14.473, 0.826, 18.43], [-14.488, 0.893, 15.157], [-16.041, 1.777, 16.887], [-15.988, 3.576, 18.469], [-16.093, 3.616, 15.184], [-17.569, 4.521, 16.974], [-17.565, 6.34, 18.529], [-17.709, 6.285, 15.312], [-12.891, 1.698, 16.899], [-12.9, 3.564, 18.44], [-12.794, 3.551, 15.353], [-14.477, 4.477, 16.857], [-14.481, 6.32, 18.408], [-14.406, 6.394, 15.262], [-9.727, 1.772, 17.008], [-9.722, 3.584, 18.581], [-9.665, 3.599, 15.38], [-11.253, 4.536, 16.976], [-11.345, 6.318, 18.579], [-11.259, 6.349, 15.342], [-12.839, 7.26, 16.936], [-12.922, 9.067, 18.515], [-12.84, 9.061, 15.299], [-0.036, -0.04, 13.44], [-2.846, 1.947, 13.442], [-5.596, -1.282, 13.45], [-5.048, 4.428, 13.504], [-8.61, 0.523, 13.157], [-2.036, 5.086, 12.727], [-2.858, -0.954, 12.462], [-8.11, 3.684, 12.74], [-5.672, 1.507, 12.514], [-9.067, -2.492, 12.663], [-9.826, 1.647, 10.724], [-1.268, 1.098, 10.724], [-6.339, 5.49, 10.724], [-3.804, 3.294, 10.724], [-7.29, -0.549, 10.724], [-10.301, -1.372, 9.777], [-3.328, 6.313, 9.777], [-6.814, 2.47, 9.777], [-4.279, 0.274, 9.777], [-7.765, -3.568, 9.777], [-8.558, 0.549, 7.999], [-11.093, 2.745, 7.999], [-5.071, 4.392, 7.999], [-2.536, 2.196, 7.999], [-6.022, -1.647, 7.999], [-9.033, -2.47, 7.0], [-2.06, 5.215, 7.0], [-5.547, 1.372, 7.0], [-3.011, -0.824, 7.0], [-8.082, 3.568, 7.0]]}, "structure_after_dft": {"cell_A": [[-1.585, 8.235, 0.0], [-9.509, -5.49, 0.0], [0.0, 0.0, 25.581]], "symbols": ["W", "S", "S", "W", "S", "S", "W", "S", "S", "W", "S", "S", "W", "S", "S", "W", "S", "S", "W", "S", "S", "W", "S", "S", "W", "S", "S", "W", "S", "S", "Sc", "Sc", "Sc", "Sc", "Sc", "Sc", "Sc", "Sc", "Sc", "Sc", "Sc", "Sc", "Sc", "Sc", "Sc", "Sc", "Sc", "Sc", "Sc", "Sc", "Sc", "Sc", "Sc", "Sc", "Sc", "Sc", "Sc", "Sc", "Sc", "Sc"], "positions_A": [[-17.61, -1.014, 17.022], [-17.596, 0.859, 18.548], [-17.743, 0.799, 15.503], [-19.301, 1.709, 17.064], [-19.191, 3.619, 18.564], [-19.172, 3.592, 15.572], [-14.512, -0.957, 16.835], [-14.49, 0.819, 18.431], [-14.427, 0.936, 15.121], [-16.042, 1.79, 16.898], [-15.991, 3.566, 18.5], [-16.113, 3.638, 15.126], [-17.525, 4.539, 16.989], [-17.555, 6.364, 18.526], [-17.743, 6.296, 15.233], [-12.898, 1.683, 16.923], [-12.912, 3.576, 18.449], [-12.792, 3.559, 15.371], [-14.524, 4.461, 16.869], [-14.489, 6.331, 18.372], [-14.37, 6.402, 15.191], [-9.74, 1.763, 17.012], [-9.711, 3.58, 18.576], [-9.668, 3.598, 15.397], [-11.249, 4.586, 17.014], [-11.339, 6.316, 18.648], [-11.248, 6.323, 15.272], [-12.759, 7.222, 16.947], [-12.919, 9.051, 18.517], [-12.843, 9.022, 15.274], [-0.055, -0.017, 13.472], [-2.913, 1.841, 13.484], [-5.577, -1.248, 13.449], [-5.026, 4.44, 13.514], [-8.619, 0.588, 13.202], [-2.047, 5.034, 12.842], [-2.832, -1.01, 12.446], [-8.084, 3.743, 12.814], [-5.714, 1.523, 12.498], [-9.059, -2.437, 12.611], [-9.826, 1.647, 10.736], [-1.268, 1.098, 10.736], [-6.339, 5.49, 10.736], [-3.804, 3.294, 10.736], [-7.29, -0.549, 10.736], [-10.301, -1.372, 9.784], [-3.328, 6.313, 9.784], [-6.814, 2.47, 9.784], [-4.279, 0.274, 9.784], [-7.765, -3.568, 9.784], [-8.558, 0.549, 8.006], [-11.093, 2.745, 8.006], [-5.071, 4.392, 8.006], [-2.536, 2.196, 8.006], [-6.022, -1.647, 8.006], [-9.033, -2.47, 7.055], [-2.06, 5.215, 7.055], [-5.547, 1.372, 7.055], [-3.011, -0.824, 7.055], [-8.082, 3.568, 7.055]]}}, {"contact_thickness": "8 planes", "contact_strains": [0.0191, -0.0051], "area_A2": 87.0, "weight": 0.5, "values": {"electron_barrier_eV": 0.699, "hole_barrier_eV": 1.368, "work_function_of_slab_underside_eV": 3.692, "vacuum_level_change_on_adding_sheet_eV": 0.861, "rigid_work_of_separation_J_per_m2": 1.797, "spacing_between_outer_planes_A": 1.885}, "largest_force_eV_per_A": 0.018, "structure_from_learned_potential": {"cell_A": [[-1.585, 8.235, 0.0], [-9.509, -5.49, 0.0], [0.0, 0.0, 28.47]], "symbols": ["W", "S", "S", "W", "S", "S", "W", "S", "S", "W", "S", "S", "W", "S", "S", "W", "S", "S", "W", "S", "S", "W", "S", "S", "W", "S", "S", "W", "S", "S", "Sc", "Sc", "Sc", "Sc", "Sc", "Sc", "Sc", "Sc", "Sc", "Sc", "Sc", "Sc", "Sc", "Sc", "Sc", "Sc", "Sc", "Sc", "Sc", "Sc", "Sc", "Sc", "Sc", "Sc", "Sc", "Sc", "Sc", "Sc", "Sc", "Sc", "Sc", "Sc", "Sc", "Sc", "Sc", "Sc", "Sc", "Sc", "Sc", "Sc"], "positions_A": [[-8.736, -3.164, 19.829], [-8.818, -1.357, 21.408], [-8.739, -1.363, 18.194], [-10.374, -0.492, 19.792], [-10.38, 1.374, 21.333], [-10.274, 1.359, 18.243], [-5.651, -3.199, 19.946], [-5.586, -1.317, 21.464], [-5.579, -1.354, 18.439], [-7.21, -0.416, 19.898], [-7.203, 1.397, 21.47], [-7.148, 1.412, 18.272], [-8.735, 2.347, 19.866], [-8.826, 4.129, 21.47], [-8.744, 4.16, 18.232], [-3.958, -0.413, 19.864], [-3.955, 1.405, 21.419], [-4.095, 1.352, 18.202], [-5.598, 2.262, 19.911], [-5.562, 4.144, 21.438], [-5.713, 4.083, 18.406], [-0.863, -0.459, 19.75], [-0.869, 1.385, 21.302], [-0.793, 1.456, 18.158], [-2.47, 2.325, 19.749], [-2.447, 4.126, 21.324], [-2.461, 4.191, 18.051], [-4.013, 5.077, 19.778], [-3.962, 6.877, 21.361], [-4.064, 6.914, 18.084], [-0.291, -0.226, 16.322], [-2.516, 2.236, 16.39], [-6.066, -1.678, 16.04], [-4.656, 4.75, 16.335], [-8.594, 0.507, 16.319], [-1.922, 5.104, 15.345], [-3.118, -0.697, 15.394], [-8.113, 3.542, 15.536], [-5.568, 1.477, 15.601], [-9.012, -2.584, 15.579], [-9.826, 1.647, 13.618], [-1.268, 1.098, 13.618], [-6.339, 5.49, 13.618], [-3.804, 3.294, 13.618], [-7.29, -0.549, 13.618], [-10.301, -1.372, 12.704], [-3.328, 6.313, 12.704], [-6.814, 2.47, 12.704], [-4.279, 0.274, 12.704], [-7.765, -3.568, 12.704], [-8.558, 0.549, 10.746], [-11.093, 2.745, 10.746], [-5.071, 4.392, 10.746], [-2.536, 2.196, 10.746], [-6.022, -1.647, 10.746], [-9.033, -2.47, 9.76], [-2.06, 5.215, 9.76], [-5.547, 1.372, 9.76], [-3.011, -0.824, 9.76], [-8.082, 3.568, 9.76], [-7.29, -0.549, 8.026], [-9.826, 1.647, 8.026], [-3.804, 3.294, 8.026], [-1.268, 1.098, 8.026], [-6.339, 5.49, 8.026], [-7.765, -3.568, 7.0], [-10.301, -1.372, 7.0], [-4.279, 0.274, 7.0], [-3.328, 6.313, 7.0], [-6.814, 2.47, 7.0]]}, "structure_after_dft": {"cell_A": [[-1.585, 8.235, 0.0], [-9.509, -5.49, 0.0], [0.0, 0.0, 28.47]], "symbols": ["W", "S", "S", "W", "S", "S", "W", "S", "S", "W", "S", "S", "W", "S", "S", "W", "S", "S", "W", "S", "S", "W", "S", "S", "W", "S", "S", "W", "S", "S", "Sc", "Sc", "Sc", "Sc", "Sc", "Sc", "Sc", "Sc", "Sc", "Sc", "Sc", "Sc", "Sc", "Sc", "Sc", "Sc", "Sc", "Sc", "Sc", "Sc", "Sc", "Sc", "Sc", "Sc", "Sc", "Sc", "Sc", "Sc", "Sc", "Sc", "Sc", "Sc", "Sc", "Sc", "Sc", "Sc", "Sc", "Sc", "Sc", "Sc"], "positions_A": [[-8.663, -3.205, 19.832], [-8.815, -1.374, 21.397], [-8.741, -1.408, 18.155], [-10.377, -0.51, 19.802], [-10.393, 1.381, 21.332], [-10.272, 1.364, 18.252], [-5.686, -3.225, 19.951], [-5.579, -1.316, 21.447], [-5.56, -1.346, 18.453], [-7.219, -0.426, 19.892], [-7.192, 1.388, 21.459], [-7.144, 1.411, 18.279], [-8.73, 2.39, 19.895], [-8.821, 4.122, 21.529], [-8.732, 4.133, 18.167], [-3.911, -0.401, 19.871], [-3.94, 1.425, 21.406], [-4.132, 1.358, 18.11], [-5.581, 2.279, 19.904], [-5.567, 4.154, 21.432], [-5.72, 4.096, 18.392], [-0.912, -0.475, 19.754], [-0.88, 1.395, 21.259], [-0.753, 1.464, 18.072], [-2.482, 2.334, 19.714], [-2.462, 4.114, 21.307], [-2.396, 4.232, 17.992], [-4.017, 5.091, 19.78], [-3.963, 6.863, 21.386], [-4.08, 6.931, 18.014], [-0.35, -0.327, 16.357], [-2.498, 2.239, 16.396], [-6.08, -1.613, 16.078], [-4.638, 4.776, 16.339], [-8.605, 0.527, 16.348], [-1.913, 5.055, 15.342], [-3.141, -0.701, 15.377], [-8.1, 3.594, 15.497], [-5.535, 1.513, 15.636], [-9.038, -2.62, 15.666], [-9.826, 1.647, 13.622], [-1.268, 1.098, 13.622], [-6.339, 5.49, 13.622], [-3.804, 3.294, 13.622], [-7.29, -0.549, 13.622], [-10.301, -1.372, 12.729], [-3.328, 6.313, 12.729], [-6.814, 2.47, 12.729], [-4.279, 0.274, 12.729], [-7.765, -3.568, 12.729], [-8.558, 0.549, 10.768], [-11.093, 2.745, 10.768], [-5.071, 4.392, 10.768], [-2.536, 2.196, 10.768], [-6.022, -1.647, 10.768], [-9.033, -2.47, 9.786], [-2.06, 5.215, 9.786], [-5.547, 1.372, 9.786], [-3.011, -0.824, 9.786], [-8.082, 3.568, 9.786], [-7.29, -0.549, 8.043], [-9.826, 1.647, 8.043], [-3.804, 3.294, 8.043], [-1.268, 1.098, 8.043], [-6.339, 5.49, 8.043], [-7.765, -3.568, 7.062], [-10.301, -1.372, 7.062], [-4.279, 0.274, 7.062], [-3.328, 6.313, 7.062], [-6.814, 2.47, 7.062]]}}], "notes_on_the_results": {"notes": ["in the first cell, the contact's top atoms have rearranged, by up to 0.58 Å over the learned potential's relaxation and DFT's, while the slab's underside was held flat, so the barriers and the step in the vacuum level include any change that this makes in the contact", "in the second cell, the contact's top atoms have rearranged, by up to 0.56 Å over the learned potential's relaxation and DFT's, while the slab's underside was held flat, so the barriers and the step in the vacuum level include any change that this makes in the contact", "the sheet is chemically bound, by over 1 J/m², so mixed states may lie in its gap, and the barriers only say where the free sheet's edges would lie"]}, "run_times": ["starting structure from the learned potential PET-MAD, 2 runs (60 to 70 atoms): 58 to 88 s each on 16 vCPUs (AMD EPYC).", "r²SCAN+rVV10 relaxation in our DFT code, 2 runs (60 to 70 atoms): 257 to 289 s each on 16 vCPUs (AMD EPYC).", "r²SCAN+rVV10 single point in our DFT code (60 atoms): 419 s on 16 vCPUs (Intel Xeon).", "r²SCAN+rVV10 single points on the whole and its two parts in our DFT code (60 atoms): 95 s on 16 vCPUs (AMD EPYC).", "r²SCAN+rVV10 single point in our DFT code (70 atoms): 79 s on 60 vCPUs (AMD EPYC).", "r²SCAN+rVV10 single points on the whole and its two parts in our DFT code (70 atoms): 91 s on 16 vCPUs (AMD EPYC)."]}